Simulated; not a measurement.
{"formula": "ScMgAl2", "space_group": "Cmcm", "property": "orbital make-up of the electronic states", "method": {"name": "r²SCAN, with Löwdin's projections of the states", "program": "our DFT code", "known_error": "In our tests on 61 crystals, our DFT code and VASP agreed within 0.05 eV on a centre and 1 point on a share nine times in ten, but another choice of orbitals often changes a share by 10 to 60% of itself, and typically moves a centre by 0.1 eV, or by 0.3 for an early metal's d and 0.7 for a metal's p."}, "notes": ["Our DFT code projects the states on free atoms' orbitals, made orthogonal by Löwdin's method, and our own script averages over energy, so counts and shares are approximate.", "A shell's centre is the mean energy of the middle 80% of its filled states, over all its element's atoms, and its marks are the means around their 10% and 90% points. Its count includes its share of the bonds, so a formally empty shell has one too.", "Energies are from the Fermi level, and states are counted down to −17 eV. A shell may have gaps between its marks, so its centre is a mean and needn't be a level. Weight in a distant band can pull a mark far out, and the centre too.", "Densities of states are of both spins, and are converged to about 5%, except beside narrow peaks and in dips. Those at the Fermi level are averaged over about 0.1 eV, so beside a steep edge they take in its tail.", "The rest of the states lies in shells that aren't named, such as most elements' outer s, or in no orbital, as between the atoms. Most metals' empty p shells aren't projected on, so their neighbours' counts and shares take in part of that weight.", "The d shell of Sc is wide enough to take in part of the neighbours' states, so its weight in the filled states and at the Fermi level can be too high."], "caution": "The crystal's structure or ground state is in some doubt; see the notes after the results.", "values": {"filled_shells": {"Sc 3d": {"electrons_per_atom": 2.2, "centre_eV": -1.61, "lower_mark_eV": -4.4, "upper_mark_eV": -0.3}, "Al 3p": {"electrons_per_atom": 2.6, "centre_eV": -2.84, "lower_mark_eV": -6.3, "upper_mark_eV": -0.7}}, "states_at_the_fermi_level_per_eV_per_atom": 0.32, "mean_states_per_eV_per_atom_in_ranges_from_the_fermi_level": {"−1.5 to 0 eV": 0.49, "−0.3 to 0 eV": 0.39, "0 to 0.3 eV": 0.34, "0 to 1.5 eV": 0.48}, "shares_at_the_fermi_level_percent": {"Sc 3d": 48, "Al 3p": 35, "the rest": 17}, "states_at_the_fermi_level_per_eV_per_atom_of_its_element": {"Sc 3d": 0.61, "Al 3p": 0.22}}, "structure": {"cell": {"a": 6.077, "b": 10.174, "c": 4.821}, "sites": [["Sc", "4c", 0, 0.1599, 0.25], ["Mg", "4c", 0, 0.6637, 0.25], ["Al", "8g", 0.2389, 0.4174, 0.25]], "relaxed_in": "r²SCAN", "starting_structure": "a calculated one from the Open Quantum Materials Database"}, "ground_state": {"method": "r²SCAN", "program": "our DFT code", "energy_above_hull_meV_per_atom": 77, "magnetic_order": "none"}, "notes_on_the_results": {"notes": ["Within 1.5 eV of the Fermi level the density of states, per eV and atom and averaged over about 0.1 eV, is highest (0.67) at +1.25 eV. Within 1.5 eV of the Fermi level it is lowest (0.32) at the Fermi level.", "The remaining notes are on the crystal's structure and ground state.", "Another structure of this formula, one from Alexandria in space group P4/mmm, lies 40 meV per atom below the crystal."]}, "run_times": {"this_property": ["Our DFT code, r²SCAN single point with density of states (8 atoms, 392 k-points, 2,366-point k-mesh for the density of states): 20 s on 16 vCPUs (Intel Xeon)."]}}